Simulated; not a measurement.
{"material": "amorphous Ge₁₃Se₆₅Te₂₂", "family": "infrared chalcogenide glasses", "design": {"base": "Se", "second": "Ge", "second_percent": 13, "third": "Te", "third_percent": 22, "fourth": null, "fourth_percent": 0}, "nominal_atomic_percent": {"Ge": 13.0, "Se": 65.0, "Te": 22.0}, "method": "One cell of this glass, which learned potentials quenched from the melt and DFT then relaxed. One cell's values scatter about the glass's. The melts were cooled under a load, which was chosen to bring six trial glasses near their measured densities. So fast a quench leaves more disorder than a real glass has, and the composition may really crystallise or unmix. VASP then calculated the cells in r²SCAN+rVV10 at one k-point, without spin. A cell counts as relaxed if no force is over 0.15 eV/Å. A learned potential proposes how the ions follow a strain or a field, and directions in which it slides are pinned. That can leave one cell's modulus a fifth too high. The moduli are Voigt's averages, an upper bound. Neighbours are counted within 0.4 Å of the sum of their covalent radii but not across four-membered rings, and their means are over the atoms. The mean bond length averages each kind of bond's median. The formation energy is from the elements' crystals and molecules, whose runs had their own cutoff and k-meshes, with no correction. The electrons' responses are plain r²SCAN's. The spectrum is of independent electrons on a finer mesh, with the empty bands raised by HSE06's shift. Tauc's line is fitted where α is 100,000 to 400,000 per cm. The index is at 1550 nm, from that spectrum alone. The index leaves out the defects' absorption, below the Tauc gap or under 0.25 eV in r²SCAN. A nearly gapless cell's index can be a fifth from the others'.", "check_against_measurements": {"summary": "Against measurements on chalcogenide films and glasses, this method's mean error, and its root-mean-square error in a change, were: density 3% low and 4% (32 cases, and 1 with no value); Young's modulus 14% low and 20% (32 cases); index 7% high and 11% (18 cases); dielectric constant κ 4% high and 24% (8 cases, and 2 with no value); Tauc gap 22% low and 29% (27 cases). Over amorphous materials of all sorts, they were 1% high and 2% for 50 bond lengths, and 1% high and 13% for 53 coordination numbers. Between like materials the Tauc gap did no better than predicting no change. There were too few cases to judge dielectric constant κ. No formation energy or thermal conductivity was compared.", "properties": {"density": {"bar": "met", "least_change_taken_as_resolved": "10%"}, "Young's modulus": {"bar": "missed, with an error in a change of 20%, against a bar of 13% and 44% for predicting no change", "least_change_taken_as_resolved": "22%"}, "refractive index": {"bar": "missed, with an error in a change of 11%, against a bar of 3.5% and 22% for predicting no change", "least_change_taken_as_resolved": "13%"}, "mean bond length": {"bar": "missed, with an error in a change of 2.7% among films, against a bar of 2% and 22% for predicting no change", "least_change_taken_as_resolved": "4%"}, "mean coordination number": {"bar": "missed, with an error in a change of 13% (15% among films), against a bar of 10% and 69% for predicting no change", "least_change_taken_as_resolved": "17%"}}, "failed": {"Tauc gap, between like materials": "an error in a change of 29%, against a bar of 9% and 24% for predicting no change"}}, "atoms_in_the_cell": {"Ge": 13, "Se": 65, "Te": 22}, "density_g_per_cm3": 4.491, "youngs_modulus_gpa": 11.809, "mean_coordination": 2.3, "mean_bond_length_angstrom": 2.46, "formation_energy_ev_per_atom": -0.022, "refractive_index": 2.865, "tauc_gap_ev": 1.282, "bulk_modulus_gpa": 11.161, "shear_modulus_gpa": 4.461, "hse06_gap_between_levels_at_gamma_ev": 0.94, "failures": ["It gave no response to a field. Its ε∞ was very uneven or far too large, as a level in the gap can make it, and is left out."], "structure_from_the_learned_potential": {"cubic_cell_side_angstrom": 14.821, "positions_angstrom": {"Ge": [[6.638, 13.173, 6.63], [11.403, 11.072, 1.636], [3.904, 2.518, 2.996], [2.286, 11.313, 11.224], [13.277, 0.978, 4.218], [4.11, 1.865, 5.962], [6.358, 5.397, 2.85], [12.43, 9.437, 4.052], [5.765, 10.401, 4.861], [11.596, 3.556, 4.568], [5.056, 2.311, 11.764], [8.491, 2.164, 12.796], [6.591, 14.292, 13.333]], "Se": [[14.795, 3.54, 14.414], [13.462, 14.09, 5.893], [9.787, 8.376, 11.537], [1.143, 14.558, 12.567], [1.661, 12.39, 13.267], [3.505, 1.44, 0.943], [5.203, 3.991, 13.439], [2.763, 7.247, 9.283], [5.713, 1.528, 4.207], [9.69, 0.851, 8.406], [6.914, 6.509, 4.86], [11.249, 5.493, 3.313], [0.304, 6.664, 6.422], [8.726, 6.683, 8.244], [11.542, 11.658, 3.919], [7.639, 11.33, 7.672], [9.278, 11.592, 0.699], [6.033, 9.41, 7.007], [8.31, 13.794, 11.679], [2.046, 12.384, 9.15], [0.092, 3.925, 1.89], [4.525, 0.07, 12.349], [2.846, 4.033, 13.604], [4.647, 3.939, 6.991], [4.896, 12.593, 5.101], [4.253, 9.071, 3.684], [7.415, 1.189, 14.697], [7.868, 4.493, 8.938], [13.195, 6.798, 11.418], [10.357, 4.056, 6.523], [2.193, 2.186, 4.621], [10.069, 0.44, 12.238], [13.715, 14.531, 11.915], [3.692, 10.904, 8.262], [14.808, 9.388, 4.425], [0.699, 9.486, 11.002], [6.716, 6.667, 0.852], [8.089, 10.431, 4.226], [13.06, 9.422, 8.402], [11.322, 8.078, 5.608], [4.07, 4.837, 2.483], [12.913, 12.146, 0.125], [14.47, 0.418, 2.201], [11.354, 2.407, 7.875], [2.401, 4.695, 11.376], [6.064, 12.221, 14.319], [5.701, 14.516, 8.395], [0.336, 9.174, 13.319], [10.003, 14.043, 6.761], [4.226, 9.675, 13.839], [3.22, 2.734, 10.313], [12.281, 6.407, 13.62], [3.827, 7.407, 13.988], [11.034, 1.468, 3.575], [3.598, 0.128, 7.5], [11.999, 8.781, 1.762], [13.437, 3.097, 10.914], [13.867, 3.116, 5.092], [9.218, 4.298, 13.179], [1.541, 5.966, 4.592], [8.239, 14.34, 5.276], [7.179, 2.148, 10.767], [7.008, 3.468, 7.061], [7.844, 3.529, 2.703], [8.906, 7.345, 1.368]], "Te": [[5.119, 6.501, 8.826], [13.773, 14.383, 9.34], [12.096, 5.062, 9.975], [9.807, 4.479, 1.349], [0.359, 6.5, 2.405], [10.462, 12.006, 9.734], [4.648, 10.284, 11.311], [14.757, 2.136, 8.927], [7.633, 8.079, 10.036], [0.593, 11.589, 3.274], [10.704, 9.904, 7.414], [12.263, 3.903, 13.811], [13.02, 11.032, 10.427], [5.624, 12.909, 1.943], [3.084, 13.916, 1.827], [7.755, 9.851, 1.794], [1.98, 8.748, 7.331], [4.605, 7.354, 5.751], [0.979, 13.142, 5.463], [1.273, 6.855, 13.594], [9.272, 10.799, 11.966], [12.469, 14.556, 0.753]]}}, "structure_relaxed_by_dft": {"cubic_cell_side_angstrom": 14.865, "positions_angstrom": {"Ge": [[6.564, 13.245, 6.654], [11.539, 10.998, 1.625], [3.887, 2.544, 3.093], [2.336, 11.32, 11.221], [13.218, 0.899, 4.159], [4.099, 1.981, 6.118], [6.386, 5.335, 2.612], [12.531, 9.324, 4.055], [5.861, 10.475, 4.838], [11.463, 3.439, 4.555], [5.038, 2.288, 11.827], [8.471, 2.234, 12.826], [6.724, 14.322, 13.339]], "Se": [[14.672, 3.986, 14.689], [13.361, 14.052, 5.826], [9.036, 8.066, 11.712], [1.327, 14.605, 12.384], [1.601, 12.436, 13.223], [3.484, 1.418, 1.051], [5.216, 3.971, 13.511], [3.039, 7.334, 9.646], [5.715, 1.664, 4.363], [9.688, 0.754, 8.56], [7.068, 6.493, 4.576], [10.933, 5.402, 3.429], [0.795, 6.264, 6.842], [8.864, 6.705, 8.229], [11.608, 11.525, 3.934], [7.711, 11.328, 7.48], [9.416, 11.613, 0.713], [6.151, 9.446, 6.956], [8.539, 13.816, 11.778], [2.112, 12.485, 9.186], [14.413, 3.92, 2.177], [4.632, 0.002, 12.356], [2.891, 4.024, 13.806], [4.679, 4.114, 7.099], [4.838, 12.62, 5.149], [4.343, 9.084, 3.676], [7.421, 1.206, 14.723], [7.982, 4.574, 8.955], [12.811, 7.22, 11.049], [10.236, 3.863, 6.534], [2.184, 2.292, 4.751], [10.159, 0.611, 12.28], [13.928, 14.785, 11.746], [3.735, 10.987, 8.31], [0.013, 9.364, 4.579], [0.819, 9.435, 10.938], [6.78, 6.705, 0.679], [8.175, 10.559, 4.185], [13.278, 9.319, 8.459], [11.465, 7.89, 5.597], [4.065, 4.848, 2.431], [13.1, 12.094, 0.18], [14.513, 0.422, 2.191], [11.319, 2.308, 7.957], [2.277, 4.628, 11.631], [6.189, 12.285, 14.414], [5.696, 14.537, 8.486], [0.456, 9.294, 13.298], [9.872, 13.96, 6.922], [4.474, 9.696, 13.794], [3.064, 2.662, 10.522], [12.124, 6.95, 13.362], [4.009, 7.441, 13.61], [10.957, 1.339, 3.53], [3.597, 0.184, 7.608], [12.152, 8.692, 1.749], [13.531, 3.534, 10.834], [13.749, 3.039, 5.11], [8.994, 4.419, 13.267], [1.669, 5.98, 4.688], [8.187, 14.449, 5.367], [7.174, 2.183, 10.799], [7.053, 3.605, 7.043], [7.771, 3.42, 2.412], [8.986, 7.221, 1.283]], "Te": [[5.261, 6.194, 9.349], [13.933, 14.82, 9.206], [11.799, 5.214, 9.938], [9.835, 4.406, 1.176], [14.745, 6.393, 2.928], [10.475, 11.737, 9.819], [4.796, 10.462, 11.285], [14.848, 2.571, 8.868], [7.366, 8.192, 9.73], [0.725, 11.51, 3.425], [10.936, 9.677, 7.41], [12.305, 4.487, 13.818], [13.125, 11.137, 10.304], [5.745, 13.023, 1.979], [3.168, 13.906, 1.864], [7.913, 9.838, 1.751], [2.173, 8.56, 7.562], [4.76, 7.23, 5.415], [0.878, 13.221, 5.526], [1.397, 7.053, 13.852], [9.189, 10.572, 12.047], [12.633, 14.534, 0.642]]}}, "run_times": ["melt and quench on a learned NEP in LAMMPS, and an anneal on PET-MAD-S 1.6, 6 runs (100 atoms): 924 to 1,120 s each on 4 vCPUs (AMD EPYC).", "r²SCAN+rVV10 relaxation in VASP, 6 runs (100 atoms): 1,158 to 1,970 s each on 16 vCPUs (AMD EPYC, Intel Xeon).", "r²SCAN response to a field in VASP, 2 runs (100 atoms): 1,571 to 3,155 s each on 16 vCPUs (AMD EPYC, Intel Xeon).", "r²SCAN+rVV10 force constants in VASP, 2 runs (100 atoms): 659 to 856 s each on 16 vCPUs (AMD EPYC, Intel Xeon).", "r²SCAN+rVV10 elastic constants in VASP, 6 runs (100 atoms): 846 to 2,151 s each on 16 vCPUs (AMD EPYC, Intel Xeon).", "HSE06 levels in VASP, 4 runs (100 atoms): 193 to 366 s each on 16 vCPUs (AMD EPYC, Intel Xeon).", "r²SCAN optical spectrum in VASP, 4 runs (100 atoms): 591 to 999 s each on 16 vCPUs (AMD EPYC, Intel Xeon).", "r²SCAN response to a field in VASP, with no result, 2 runs: 9,592 to 11,521 s each on 16 vCPUs (AMD EPYC)."]}